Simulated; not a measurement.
{"formula": "NaP15", "space_group": "P-1", "property": "point defect", "of": {"defect": "O on P's site", "site": ["P", "2i", 0.1073, 0.9133, 0.3515]}, "method": {"name": "HSE06 supercell at one k-point, with the atoms held where r²SCAN+rVV10 left them after a search in PBEsol, and corrected for its size", "program": "VASP 6.6.1, with our DFT code for the band gap and the permittivities, and pydefect 0.10.1 for the correction"}, "notes": ["Only the nearest neighbours are listed, so longer bonds may be left out.", "The remaining notes are on the crystal's structure and ground state.", "The gap in r²SCAN+rVV10 is typically 20 to 30% too narrow, by our tests."], "values": {"host_band_gap_eV": 2.04, "stable_charges": [1, -1], "transition_levels": [{"charges": "+1/-1", "above_valence_band_eV": 1.47, "below_conduction_band_eV": 0.57}]}, "structure": {"cell": {"a": 6.965, "b": 9.101, "c": 11.546, "alpha": 92.58, "beta": 100.03, "gamma": 106.96}, "sites": [["Na", "2i", 0.2109, 0.2113, 0.4985], ["P", "2i", 0.0122, 0.3392, 0.9037], ["P", "2i", 0.0221, 0.4446, 0.3361], ["P", "2i", 0.0193, 0.9013, 0.1614], ["P", "2i", 0.1073, 0.9133, 0.3515], ["P", "2i", 0.1054, 0.758, 0.7959], ["P", "2i", 0.2147, 0.5945, 0.2312], ["P", "2i", 0.2582, 0.4796, 0.6703], ["P", "2i", 0.2859, 0.8635, 0.6662], ["P", "2i", 0.3074, 0.9883, 0.0942], ["P", "2i", 0.3119, 0.4533, 0.8631], ["P", "2i", 0.3382, 0.6885, 0.9326], ["P", "2i", 0.3487, 0.8082, 0.3556], ["P", "2i", 0.3765, 0.2377, 0.1354], ["P", "2i", 0.4656, 0.0804, 0.7726], ["P", "2i", 0.4937, 0.7152, 0.6716]], "relaxed_in": "r²SCAN+rVV10", "starting_structure": "a calculated one from the Materials Project"}, "ground_state": {"method": "r²SCAN+rVV10", "program": "our DFT code", "energy_above_hull_meV_per_atom": 0, "magnetic_order": "none"}, "notes_on_the_results": {"notes": ["Charges from +1 to −1 were calculated, in a supercell of 64 atoms whose images lie 9.7 Å apart. There, at one mean-value k-point, away from Γ, VASP relaxed 13 defect structures with PBEsol, and then, with r²SCAN+rVV10, the best at each charge that the defect held. A relaxation stops, often at its first step in the second functional, once it is predicted to gain under 4 meV more in the first or 8 meV in the second, and that gain is counted. One that runs out of steps may have up to 50 meV left. The size correction (after Kumagai and Oba) uses a static permittivity of 7.7 to 11.4 by axis. Of three sites it is on the one that is lowest at a charge of +1, by 1.97 and 2.06 eV in PBEsol. Its other charges were started only there, and on another site its levels may differ. Of the 15 sites that P has, only three were calculated.", "VASP then ran HSE06 on three of the defect's structures and on the perfect cell, with the atoms held. Those are the states that were stable in r²SCAN or might become so, and the hybrid hasn't tested any other charge. The valence-band top is the perfect cell's highest level, moved by r²SCAN's step from its k-point to the true top, and the gap of 2.0 eV is HSE06's by our DFT code.", "As the Fermi level rises through the gap, the defect's charge goes from +1 to −1. (+1/−1) lies 1.47 eV above the valence-band top and 0.57 eV below the conduction-band bottom. It takes more than one electron at once (negative U), and there the charge 0 lies 0.15 eV higher.", "Counting from the valence-band top, the study from r²SCAN+rVV10's energies, in the same gap, has (+1/0) at 1.30 eV; (0/−1) at 1.34 eV.", "At a charge of +1, it has 2 P at 1.68 Å, where P had 2 P at 2.16 Å, and lies 0.6 Å off the site. At a charge of −1, it has 1 P at 1.56 Å, where P had 2 P at 2.16 Å (of which 1 P is now 3.31 Å away), and lies 0.8 Å off the site, and one Na atom has moved 1.4 Å towards the defect's site."], "on_the_method": {"known_error": "Twenty donors' levels were 0.13 eV from measured ones on average, but the eight deeper than 0.1 eV were 0.3 off and the worst 1.2."}}, "run_times": {"this_property": ["Our DFT code, r²SCAN single point, 2 runs (32 atoms): 8 s (18 k-points) and 24 s (72 k-points) on 16 vCPUs (AMD EPYC).", "Our DFT code, r²SCAN single point with band energies, 3 runs (32 atoms, 18 k-points): from 15 s (bands at 30 k-points) to 31 s (bands at 96 k-points) on 16 vCPUs (AMD EPYC), summing to 71 s.", "Our DFT code, HSE06 single point with band energies (32 atoms, 18 k-points, bands at 5 k-points): 4.5 min on 32 vCPUs (Intel Xeon).", "Our DFT code, r²SCAN single point with band energies (32 atoms, 30 k-points, bands at 4 k-points): 16 s on 16 vCPUs (Intel Xeon).", "Our DFT code, r²SCAN DFPT Γ-point phonons, permittivity and Born charges with their ground state (32 atoms, 24 k-points, further k-points of its own for the field's response): 4.3 min on 16 vCPUs (Intel Xeon).", "pydefect, finite-size charge corrections, 14 runs: 2 to 3 s each on 4 vCPUs (AMD EPYC), summing to 36 s.", "Its runs, timed or not, include those on the perfect crystal, and the semilocal search for the defect's structures."]}}